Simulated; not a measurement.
{"formula": "Ge3Cl5F", "space_group": "Cm", "property": "electric field gradients and quadrupole couplings", "method": {"name": "r²SCAN+rVV10", "program": "dft", "known_error": "In our tests on 74 crystals, 83 quadrupole couplings of various elements lay typically 10% from the measured ones, and within 25% four times in five, though small ones can be far off."}, "notes": ["The gradients are for atoms at rest. Vzz is the tensor's principal value of largest size. A coupling is the size of eQVzz/h, for the isotope's tabulated quadrupole moment Q (Stone, IAEA, INDC(NDS)-0833, 2021). A site's number counts its element's sites in the structure's order.", "The remaining notes are on the crystal's structure and ground state.", "The gap of a halide in r²SCAN+rVV10 is typically 25 to 35% too narrow, by our tests."], "caution": "Some of these results are doubtful; see the notes after them.", "structure": {"cell": {"a": 11.068, "b": 8.655, "c": 9.799, "beta": 96.52}, "sites": [["Ge", "2a", 0, 0, 0], ["Ge", "2a", 0.0723, 0, 0.6328], ["Ge", "2a", 0.3696, 0, 0.3024], ["Ge", "2a", 0.471, 0, 0.8474], ["Ge", "2a", 0.7075, 0, 0.5862], ["Ge", "2a", 0.7704, 0, 0.2167], ["Cl", "2a", 0.1741, 0, 0.8749], ["Cl", "2a", 0.2584, 0, 0.5596], ["Cl", "2a", 0.4913, 0, 0.101], ["Cl", "2a", 0.9529, 0, 0.3521], ["Cl", "4b", 0.0575, 0.3104, 0.5805], ["Cl", "4b", 0.234, 0.192, 0.2154], ["Cl", "4b", 0.4017, 0.3085, 0.8627], ["F", "2a", 0.6335, 0, 0.8586], ["F", "2a", 0.6837, 0, 0.376]], "relaxed_in": "r²SCAN+rVV10", "starting_structure": "a calculated one from the Alexandria database"}, "values": {"sites": {"Ge1": {"Vzz_1e21_V_per_m2": -10.5, "asymmetry": 0.29, "isotope": "73Ge", "quadrupole_coupling_size_MHz": 49.5, "highest_NQR_line_MHz": 8.2}, "Ge2": {"Vzz_1e21_V_per_m2": -15.6, "asymmetry": 0.41, "isotope": "73Ge", "quadrupole_coupling_size_MHz": 73.8, "highest_NQR_line_MHz": 12.1}, "Ge3": {"Vzz_1e21_V_per_m2": -10.1, "asymmetry": 0.74, "isotope": "73Ge", "quadrupole_coupling_size_MHz": 47.9, "highest_NQR_line_MHz": 7.61}, "Ge4": {"Vzz_1e21_V_per_m2": -18.8, "asymmetry": 0.32, "isotope": "73Ge", "quadrupole_coupling_size_MHz": 89.0, "highest_NQR_line_MHz": 14.7}, "Ge5": {"Vzz_1e21_V_per_m2": -13.6, "asymmetry": 0.92, "isotope": "73Ge", "quadrupole_coupling_size_MHz": 64.4, "highest_NQR_line_MHz": 9.95}, "Ge6": {"Vzz_1e21_V_per_m2": -12.8, "asymmetry": 0.46, "isotope": "73Ge", "quadrupole_coupling_size_MHz": 60.7, "highest_NQR_line_MHz": 9.94}, "Cl1": {"Vzz_1e21_V_per_m2": -12.0, "asymmetry": 0.68, "Vzz_axis": "along b", "isotope": "35Cl", "quadrupole_coupling_size_MHz": 23.6, "highest_NQR_line_MHz": 12.7}, "Cl2": {"Vzz_1e21_V_per_m2": 16.9, "asymmetry": 0.15, "Vzz_axis": "towards a neighbouring Ge", "isotope": "35Cl", "quadrupole_coupling_size_MHz": 33.4, "highest_NQR_line_MHz": 16.8}, "Cl3": {"Vzz_1e21_V_per_m2": 14.7, "asymmetry": 0.42, "Vzz_axis": "at 17° to its shortest bond (to Ge)", "isotope": "35Cl", "quadrupole_coupling_size_MHz": 29.0, "highest_NQR_line_MHz": 14.9}, "Cl4": {"Vzz_1e21_V_per_m2": 15.3, "asymmetry": 0.07, "Vzz_axis": "towards a neighbouring Ge", "isotope": "35Cl", "quadrupole_coupling_size_MHz": 30.1, "highest_NQR_line_MHz": 15.1}, "Cl5": {"Vzz_1e21_V_per_m2": 15.1, "asymmetry": 0.29, "Vzz_axis": "towards a neighbouring Ge", "isotope": "35Cl", "quadrupole_coupling_size_MHz": 29.8, "highest_NQR_line_MHz": 15.1}, "Cl6": {"Vzz_1e21_V_per_m2": 15.0, "asymmetry": 0.47, "Vzz_axis": "towards a neighbouring Ge", "isotope": "35Cl", "quadrupole_coupling_size_MHz": 29.7, "highest_NQR_line_MHz": 15.4}, "Cl7": {"Vzz_1e21_V_per_m2": 14.1, "asymmetry": 0.36, "Vzz_axis": "towards a neighbouring Ge", "isotope": "35Cl", "quadrupole_coupling_size_MHz": 27.8, "highest_NQR_line_MHz": 14.2}, "F1": {"Vzz_1e21_V_per_m2": 9.63, "asymmetry": 0.05}, "F2": {"Vzz_1e21_V_per_m2": 14.4, "asymmetry": 0.15}}}, "ground_state": {"method": "r²SCAN+rVV10", "program": "dft", "energy_above_hull_meV_per_atom": 71, "magnetic_order": "none"}, "notes_on_the_results": {"notes": ["By Löwdin's projections, Cl2's p orbital along the axis of Vzz holds 1.56 electrons, and the two across it 1.90 each on average; Cl4's p orbital along the axis of Vzz holds 1.59 electrons, and the two across it 1.90 each on average; Cl5's p orbital along the axis of Vzz holds 1.58 electrons, and the two across it 1.88 each on average. These counts move charge from anions to cations, so they compare only between sites with like neighbours, and to about 0.03 electron. In our tests such counts followed large changes of a gradient, but not always those of about 10%.", "Where the asymmetry is near 1, Vzz's sign and axis say little.", "The remaining notes are on the crystal's structure and ground state.", "The crystal's relaxation moved far from the starting structure."]}, "run_times": {"this_property": ["r²SCAN+rVV10 single point with electric field gradients (18 atoms, 100 k-points): 24 s on 16 vCPUs (Intel Xeon).", "r²SCAN+rVV10 single point (18 atoms, 100 k-points): 38 s on 16 vCPUs (Intel Xeon).", "Together these used 17 vCPU-minutes."]}}